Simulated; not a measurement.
{"formula": "Rb3BiCd2O6", "space_group": "C2/m", "property": "relaxed structure and formation energy", "method": {"name": "r²SCAN", "program": "dft", "known_error": "On oxides and halides in our tests, it missed measured formation enthalpies by 0.07 eV per atom and volumes by 1% on average. Its competing phases and elements may have used any of our builds. Put on one zero, their energies agreed within 0.13 meV per atom in nine of ten, but about one magnetic run in fifty ended in another state."}, "notes": ["A learned potential took the relaxation's first steps, and DFT finished it. No distortion of lower symmetry was looked for, except any that an order of spins or orbitals brings, so the crystal may be unstable against one.", "The values with spin–orbit coupling rest on a further run, with no atom moved. All the others leave it out. In our tests on four compounds of Pb, formation energies lay 0.12 eV per atom below measured enthalpies on average without the coupling, and 0.03 below with it.", "The hull is built from a list of measured and predicted phases of these elements, in the same method. Most of those were relaxed by a learned potential and then loosely by DFT, which in a few left the potential's cell as it was.", "Without spin–orbit coupling, which lowers free atoms of Tl, Pb, Bi and Po, the cohesive energy is too high.", "A label such as Rb1 counts that element's sites, in the structure's order.", "The formation energy is relative to bcc Rb, rhombohedral Bi, hcp Cd and O₂ molecules.", "Our list of phases has no other structure of this formula, so none was compared.", "The gap of an oxide of Zn, Cd, In or tetravalent Sn in r²SCAN is often half the real one."], "structure": {"cell": {"a": 5.947, "b": 10.321, "c": 6.687, "beta": 107.04}, "sites": [["Rb", "2a", 0, 0, 0], ["Rb", "4g", 0, 0.3252, 0], ["Bi", "2d", 0, 0.5, 0.5], ["Cd", "4h", 0, 0.1661, 0.5], ["O", "4i", 0.2581, 0, 0.6851], ["O", "8j", 0.2135, 0.3478, 0.6797]], "relaxed_in": "r²SCAN", "before_relaxation": {"source": "a calculated one from the Alexandria database", "space_group": "C2/m", "cell": {"a": 6.053, "b": 10.524, "c": 6.758, "beta": 107.1}, "sites": [["Rb", "2a", 0, 0, 0], ["Rb", "4g", 0, 0.3258, 0], ["Bi", "2d", 0, 0.5, 0.5], ["Cd", "4h", 0, 0.1661, 0.5], ["O", "4i", 0.2586, 0, 0.6869], ["O", "8j", 0.2146, 0.3477, 0.6812]]}}, "values": {"formation_energy_eV_per_atom": -1.359, "energy_above_hull_meV_per_atom": 0, "cohesive_energy_eV_per_atom": 3.34, "band_gap_eV": 1.57, "gap_is_direct": false, "least_direct_gap_eV": 1.73, "density_g_per_cm3": 6.65, "volume_Å3_per_atom": 16.35, "magnetic_order": "none", "formation_energy_with_spin_orbit_eV_per_atom": -1.321, "band_gap_with_spin_orbit_eV": 1.6, "least_direct_gap_with_spin_orbit_eV": 1.74, "dimensions_of_bonding": 3, "is_polar": false, "nearest_neighbours_Å": {"Bi–O": 2.15, "Cd–O": 2.36, "Rb–O": 2.8}, "neighbours": {"Rb1": "6 O (4 at 2.80 and 2 at 2.95 Å)", "Rb2": "6 O (2 at 2.80, 2 at 2.83 and 2 at 2.92 Å)", "Bi": "6 O (4 at 2.15 and 2 at 2.16 Å) [BiO₆ octahedron, angles 86 to 94°]", "Cd": "6 O (2 at 2.36, 2 at 2.38 and 2 at 2.39 Å) [CdO₆ octahedron, angles 76 to 99°]", "O1": "1 Bi at 2.16 Å, 2 Cd at 2.39 Å and 3 Rb (2 at 2.83 and 1 at 2.95 Å)", "O2": "1 Bi at 2.15 Å, 2 Cd at 2.36 and 2.38 Å and 3 Rb (2 at 2.80 and 1 at 2.92 Å)"}, "shortest_distances_of_other_pairs_Å": {"Rb–Rb": 3.35, "Cd–Cd": 3.43, "Bi–Cd": 3.43, "Rb–Cd": 3.72, "Rb–Bi": 3.77}, "lowest_mixture_of_other_formulas": [{"formula": "Rb3BiO4", "space_group": "P-1", "share_of_atoms": 0.667, "formation_energy_eV_per_atom": -1.397, "structure_is_by_analogy": true}, {"formula": "CdO", "space_group": "Fm-3m", "share_of_atoms": 0.333, "formation_energy_eV_per_atom": -1.257, "structure_is_from": "the Materials Project"}], "energy_above_that_mixture_meV_per_atom": -9}, "notes_on_the_results": {"notes": ["Through its 6 O, Bi shares edges with 6 Cd. Through its 6 O, Cd shares edges with 3 Bi and 3 Cd. That count leaves out Rb.", "The relaxed crystal is itself among the listed phases, one from Alexandria.", "No moments survive from a start with parallel spins.", "The band gap is indirect, from a point near k = (0.63, 0, 0.03) to Γ. The least direct gap lies at Γ. Here k is in the reciprocal axes of the conventional cell."]}, "run_times": {"relaxation_and_ground_state": ["The learned potential PET-MAD, first guess at the structure, which DFT may not use (12 atoms): 11 s on 4 vCPUs (Intel Xeon).", "r²SCAN single point, 3 runs (12 atoms): from 8 s (40 k-points) to 25 s (200 k-points) on 4 vCPUs (Intel Xeon), summing to 50 s.", "r²SCAN relaxation (12 atoms, 48 k-points, 5 steps): 16 s on 4 vCPUs (Intel Xeon).", "r²SCAN single point with band energies (12 atoms, 48 k-points, bands at 119 k-points): 8 s on 16 vCPUs (AMD EPYC).", "r²SCAN single point with band energies, 2 runs (12 atoms, 48 k-points): 11 s (bands at 24 k-points) and 14 s (bands at 17 k-points) on 4 vCPUs (Intel Xeon).", "r²SCAN+SOC single point with band energies (12 atoms, 40 k-points, bands at 11 k-points): 6 s on 16 vCPUs (AMD EPYC).", "Together these used 11 vCPU-minutes."]}}